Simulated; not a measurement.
{"formula": "Sr2MgWO6", "space_group": "Fm-3m", "property": "surface energy and band edges", "of": {"face": "(1 1 1)", "termination": "half a plane of Mg, with SrO3 at 1.17 Å beneath it as cut"}, "method": {"name": "r²SCAN on a slab, with HSE06 for the band edges that are marked so", "program": "dft", "known_error": "In our tests on ten faces, ionisation energies were on average 0.4 eV off in HSE06 and 0.8 in r²SCAN, and up to 1.1 and 1.7 too low (MgO), and seven faces' affinities 0.3 and 0.4 eV off on average, and up to 0.9 and 1.2; the surface energy is untested."}, "notes": ["The band edges are the crystal's own, and leave out the face's states in the gap.", "The cut leaves half of one plane on each side, and a face that ends in a whole plane can have very different values.", "The cut breaks 22.1 Sr–O (2.80 Å) and 11.1 Mg–O (2.04 Å) bonds per nm², for the two new faces together.", "The slab is bare and stoichiometric. A learned potential (PET-OMat) chose its cut and starting positions, from which r²SCAN relaxed it, with its middle held. A reconstruction may have been missed.", "The values leave out spin–orbit coupling.", "The remaining notes are on the crystal's structure and ground state.", "A real form can lie above another if it is made at high pressure or temperature. DFT can also misrank two forms, as r²SCAN puts rutile above anatase, and hcp Co above bcc.", "In a wide-gap oxide of Ti, V, Nb, Ta, Mo or W, the gap in r²SCAN is typically 0 to 15% below the measured edge of absorption, by our tests."], "caution": "Some of these results are doubtful; see the notes after them.", "structure": {"cell": {"a": 7.911}, "sites": [["Sr", "8c", 0.25, 0.25, 0.25], ["Mg", "4a", 0, 0, 0], ["W", "4b", 0.5, 0.5, 0.5], ["O", "24e", 0.2581, 0, 0]], "relaxed_in": "r²SCAN", "starting_structure": "a calculated one from the Materials Project", "slab": {"atoms": 100, "thickness_A": 22.8, "surface_cell": {"a": 5.59, "b": 9.69, "gamma": 90.0}}}, "values": {"surface_energy_J_per_m2": 1.44, "ionisation_energy_eV": 4.31, "electron_affinity_eV": 1.0, "ionisation_energy_hse06_eV": 4.98, "electron_affinity_hse06_eV": 0.65, "gap_at_face_eV": 3.08, "empty_surface_states_below_conduction_bottom_eV": 0.24, "tensile_surface_stress_averaged_over_directions_N_per_m": -0.8, "outer_atoms_move_out_from_slab_middle_A": {"Mg": -0.38}}, "ground_state": {"method": "r²SCAN", "program": "dft", "energy_above_hull_meV_per_atom": 6, "magnetic_order": "none"}, "notes_on_the_results": {"notes": ["Relaxed in a learned potential, the crystal itself gains a little by distorting, which may have lowered this surface energy by up to 0.08 J/m².", "The lowest of the face's empty states lies only 1.23 eV under the vacuum level, and so may reach well outside the face.", "The remaining notes are on the crystal's structure and ground state.", "The crystal lies 6 meV per atom above another structure of this formula, one from the Materials Project in space group I4/m."]}, "run_times": {"this_property": ["The learned potential PET-OMat, first guess at the structure, which DFT may not use (10 atoms): 11 s on 4 vCPUs (AMD EPYC).", "The learned potential PET-OMat, screening and relaxations of candidate slabs, 3 runs (at most 128 atoms): from 59 s (1 face) to 9.1 min (8 faces) on 16 vCPUs (AMD EPYC), summing to 13 min.", "r²SCAN relaxation in a fixed cell, 8 runs (cell with vacuum): from 12 s (30 atoms, 9 k-points, 6 steps) to 56 s (100 atoms, 6 k-points, 9 steps) on 16 vCPUs (AMD EPYC), summing to 3.2 min.", "r²SCAN single point, 11 runs: from 7 s (10 atoms, 112 k-points) to 55 s (50 atoms, 16 k-points, cell with vacuum) on 4 vCPUs (AMD EPYC), summing to 5.1 min.", "r²SCAN single point, 5 runs (cell with vacuum): from 13 s (60 atoms, 6 k-points) to 43 s (100 atoms, 12 k-points) on 16 vCPUs (AMD EPYC), summing to 2.2 min.", "r²SCAN single point with band energies, 4 runs (cell with vacuum): from 37 s (50 atoms, 16 k-points, bands at 17 k-points) to 1.8 min (100 atoms, 12 k-points, bands at 18 k-points) on 16 vCPUs (AMD EPYC), summing to 3.9 min.", "r²SCAN single point with band energies (10 atoms, 4×4×4 k-mesh, bands at 1 k-point): 5 s on 4 vCPUs (AMD EPYC).", "HSE06 single point (10 atoms, 4×4×4 k-mesh): 7 s on 16 vCPUs (AMD EPYC).", "HSE06 single point, 4 runs (cell with vacuum): from 24 s (30 atoms, 9 k-points) to 85 s (60 atoms, 6 k-points) on 16 vCPUs (AMD EPYC), summing to 3.0 min.", "Together these used 7.1 vCPU-hours.", "These runs were for 4 cuts of its faces together."]}}